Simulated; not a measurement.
{"material": "amorphous SiO₂/largely crystalline HfO₂ with an oxide layer of 50% Be and 50% Ce", "family": "dipole layers between amorphous silica and largely crystalline hafnia", "design": {"dopant": "Be", "codopant": "Ce", "share": 50}, "added_cations_1e14_per_cm2": {"Be": 3.63, "Ce": 3.63}, "method": "Learned potentials made this structure. NEP89 quenched the two films, and PET-MAD relaxed them, and then, with every mass set to 25 u, melted the middle of the stack at 5000 K, held it at 3200 K for 4.5 ps, cooled it to 1400 K in 9 ps and then to 100 K, and relaxed it. r²SCAN at 500 eV (PAW, Γ point, dipole correction) then relaxed it for up to 12 steps, towards 0.12 eV/Å. Atoms tagged 0 stayed where the potentials put them, and those tagged 2 moved as one body. The undoped stacks' and crystalline oxides' values were calculated beforehand in the DFT code, with the same PAW files. A threshold shift is the vacuum step of a blank, which is the same stack with a layer of HfO₂, less this stack's.", "check_against_measurements": "This method missed its check: for six elements, differences between mean shifts were 0.32 V off, where 0.25 was allowed and predicting no change gives 0.44. That supports a large change's direction, and not its size. The other quantities are unchecked. No measured shift was compared for Be. No measured shift was compared for Ce.", "limits": "There is no silicon channel, gate metal or fixed charge, and the layer was put at the interface by hand. The potentials have no explicit long-range electrostatics. PET-MAD's energies favour large dipoles more than r²SCAN's do, so it probably exaggerates differences between layers. The slab's free faces can set its gap. The melt's height is fixed by an assumed volume for each oxide, which the added thickness mostly repeats.", "note": "This is one small glass. Its step scatters from glass to glass by 0.6 to 1.2 V, depending on the layer, so only the mean of many is a prediction. A state's shares are as the DFT code divides it among the atoms, and another division would give other shares.", "zero_of_the_shifts": "The blank only adds HfO₂ to HfO₂, which should shift nothing, yet its vacuum step lies 0.26 ± 0.05 V from that of the stack with no layer, for an unknown cause. So the zero of these shifts is unsure by about that much, and those from the blank were mostly more negative than the measured ones.", "threshold_shift_of_all_cells_V": {"mean": -0.338, "standard_error": 0.061, "cells": 125, "mean_from_the_stack_with_no_layer": -0.088}, "left_out_of_the_mean_because": "the gap was under 0.2 eV", "r2SCAN": {"vacuum_step_hafnia_less_silica_eV": 0.568, "slab_gap_eV": 0.064, "highest_filled_state_shares": {"O": 0.76, "Si": 0.0, "Hf": 0.02, "Be": 0.0, "Ce": 0.22}, "lowest_empty_state_shares": {"O": 0.05, "Si": 0.0, "Hf": 0.0, "Be": 0.0, "Ce": 0.95}, "threshold_shift_V": -1.92, "largest_force_left_eV_per_angstrom": 0.062, "dopants": {"Be": {"effective_coordination_number": 3.66, "oxygen_bond_angstrom": 1.61, "share_of_its_oxygens_on_Si": 0.46, "share_of_its_oxygens_on_Hf": 0.54}, "Ce": {"effective_coordination_number": 3.45, "oxygen_bond_angstrom": 2.119, "share_of_its_oxygens_on_Si": 0.44, "share_of_its_oxygens_on_Hf": 0.44}}, "Si_O_Si_bridges": 40, "oxygens_on_one_Si": 16, "O_O_bonds": 0}, "structure_from_the_learned_potentials": {"cell_angstrom": [10.5, 10.5, 28.0], "elements": "O O O O Si O O Si O Si O Si O O O O O Si Si O O Si Si Si O Si O O O Si O O O Si Si O O O Si O Si O O Si O Si O O Si O O O O O Si O O O O O O Si O Si Si O O O Si O O Si O O Hf O O O O O Hf O Hf Hf O O O Hf Hf O Hf Hf O O Hf Hf O O O O O O O O O Hf O O Hf Hf O O O O O O O Hf O O O Hf Hf Hf O Hf Hf O O O Hf O O O Hf O O O Hf O Hf O Hf O O O Be O O Ce O Be Ce Be O O Be O Ce O O O Ce O", "tags": "11101010110011101010101001111111010100000111000000000001100111001111000111221212221211212222211111112212122121221211212111211122221221122111212211111111111111111111", "positions_angstrom": [[1.561, 5.308, 11.774], [7.554, 7.922, 9.726], [7.343, 4.754, 10.444], [5.884, 2.443, 5.358], [7.621, 8.604, 15.812], [0.564, 1.267, 5.273], [6.983, 0.288, 12.217], [8.22, 1.629, 8.158], [8.999, 5.963, 8.811], [0.679, 6.472, 11.156], [4.979, 0.571, 7.124], [3.121, 4.092, 7.541], [7.869, 9.386, 14.376], [0.38, 9.209, 9.7], [3.856, 3.538, 15.108], [8.508, 2.124, 5.119], [9.312, 9.652, 12.036], [9.2, 8.319, 5.736], [1.408, 8.177, 8.905], [8.0, 7.351, 5.13], [5.774, 0.798, 9.81], [5.835, 0.018, 8.377], [6.338, 7.644, 10.818], [1.862, 1.843, 8.636], [3.276, 1.653, 5.49], [4.368, 7.847, 8.872], [8.494, 1.908, 9.727], [3.523, 4.861, 8.899], [0.52, 3.289, 19.269], [2.433, 3.852, 15.82], [4.259, 0.62, 11.885], [1.058, 6.733, 9.565], [7.012, 6.582, 7.407], [8.867, 5.224, 10.233], [3.934, 6.487, 6.028], [2.968, 8.455, 9.431], [9.583, 1.3, 7.355], [5.411, 6.386, 5.334], [4.66, 1.943, 6.308], [0.157, 7.94, 5.086], [6.974, 6.236, 5.805], [9.919, 4.01, 10.08], [3.125, 1.87, 9.624], [8.271, 10.372, 13.15], [1.915, 0.639, 7.544], [9.534, 1.0, 5.752], [1.792, 3.168, 7.673], [2.84, 7.321, 5.169], [8.152, 7.243, 8.367], [7.395, 0.229, 7.97], [2.162, 9.77, 5.283], [4.149, 7.168, 7.47], [7.429, 4.682, 5.487], [3.195, 5.057, 6.253], [1.643, 8.293, 5.666], [1.426, 3.858, 14.532], [5.172, 6.833, 9.911], [9.048, 9.944, 5.484], [7.467, 2.858, 7.4], [6.656, 7.002, 12.218], [9.58, 6.199, 11.326], [5.674, 0.129, 11.319], [4.41, 3.12, 7.397], [1.981, 0.748, 5.898], [9.898, 2.456, 10.373], [0.572, 1.684, 9.593], [5.426, 9.001, 8.504], [10.312, 2.185, 11.917], [7.337, 3.072, 5.792], [9.196, 7.953, 7.338], [1.437, 8.235, 7.263], [0.25, 9.362, 11.355], [3.894, 10.232, 17.459], [1.348, 10.451, 11.84], [2.224, 0.571, 22.486], [0.471, 6.97, 22.91], [2.556, 9.532, 14.484], [2.227, 9.818, 20.902], [0.13, 1.799, 15.672], [5.724, 9.825, 20.898], [9.223, 0.573, 22.484], [5.724, 7.298, 21.099], [0.173, 2.058, 17.61], [5.724, 0.575, 22.482], [0.622, 7.045, 14.729], [5.98, 4.944, 14.439], [5.724, 2.048, 21.092], [7.341, 2.21, 17.697], [7.475, 8.412, 21.382], [7.474, 4.53, 22.855], [5.723, 5.825, 22.487], [0.475, 3.158, 21.384], [3.975, 4.529, 22.858], [7.344, 5.95, 18.912], [5.584, 6.852, 13.986], [9.326, 9.581, 18.657], [4.425, 7.066, 15.836], [5.296, 4.884, 16.93], [0.52, 5.752, 18.537], [2.008, 3.036, 17.17], [0.474, 4.528, 22.855], [9.224, 7.293, 21.089], [0.832, 0.331, 18.337], [7.477, 6.972, 22.909], [7.324, 3.44, 19.236], [7.475, 3.162, 21.381], [2.224, 7.291, 21.096], [7.51, 8.892, 19.218], [3.973, 8.41, 21.386], [10.114, 2.7, 14.053], [7.474, 9.78, 22.857], [0.472, 9.777, 22.852], [9.073, 3.445, 17.341], [2.224, 2.041, 21.094], [2.243, 8.351, 16.984], [4.049, 8.664, 19.356], [3.972, 6.971, 22.914], [5.542, 5.068, 18.917], [9.225, 2.044, 21.094], [8.836, 1.209, 13.777], [6.714, 3.115, 16.028], [2.27, 4.568, 18.741], [3.973, 3.161, 21.384], [3.928, 8.986, 15.883], [5.462, 9.012, 11.113], [2.295, 9.468, 18.632], [2.223, 5.821, 22.487], [5.723, 4.576, 20.9], [3.973, 1.721, 22.91], [3.975, 9.779, 22.859], [5.684, 9.674, 18.633], [7.473, 1.722, 22.907], [9.221, 9.821, 20.899], [3.996, 3.563, 19.29], [7.742, 4.917, 15.611], [9.225, 4.57, 20.898], [0.474, 1.719, 22.913], [0.452, 8.482, 19.201], [9.082, 4.964, 18.731], [3.811, 6.063, 18.578], [9.224, 5.824, 22.481], [6.016, 1.042, 18.484], [0.475, 8.407, 21.381], [2.226, 4.57, 20.902], [9.011, 5.879, 16.853], [4.942, 8.854, 14.004], [5.323, 3.962, 15.613], [8.949, 8.744, 16.79], [2.384, 2.422, 12.166], [3.203, 9.007, 12.708], [4.584, 3.366, 11.369], [4.029, 5.98, 16.912], [0.462, 6.964, 16.543], [3.558, 1.96, 11.177], [3.836, 6.514, 12.968], [8.864, 0.917, 17.984], [1.255, 1.485, 11.831], [0.946, 7.949, 11.883], [5.393, 4.145, 9.698], [6.268, 9.153, 16.619], [2.523, 5.318, 16.582], [7.293, 7.072, 15.276], [3.116, 4.4, 12.877], [8.96, 4.222, 14.308]]}, "structure_after_r2SCAN": {"cell_angstrom": [10.5, 10.5, 28.0], "elements": "O O O O Si O O Si O Si O Si O O O O O Si Si O O Si Si Si O Si O O O Si O O O Si Si O O O Si O Si O O Si O Si O O Si O O O O O Si O O O O O O Si O Si Si O O O Si O O Si O O Hf O O O O O Hf O Hf Hf O O O Hf Hf O Hf Hf O O Hf Hf O O O O O O O O O Hf O O Hf Hf O O O O O O O Hf O O O Hf Hf Hf O Hf Hf O O O Hf O O O Hf O O O Hf O Hf O Hf O O O Be O O Ce O Be Ce Be O O Be O Ce O O O Ce O", "tags": "11101010110011101010101001111111010100000111000000000001100111001111000111221212221211212222211111112212122121221211212111211122221221122111212211111111111111111111", "positions_angstrom": [[1.54, 5.306, 11.696], [7.564, 7.953, 9.702], [7.332, 4.743, 10.422], [5.884, 2.443, 5.358], [7.607, 8.558, 15.694], [0.564, 1.267, 5.273], [6.96, 0.298, 12.156], [8.22, 1.629, 8.158], [8.975, 5.941, 8.795], [0.652, 6.486, 11.129], [4.979, 0.571, 7.124], [3.121, 4.092, 7.541], [7.852, 9.333, 14.252], [0.375, 9.234, 9.648], [3.86, 3.432, 14.957], [8.508, 2.124, 5.119], [9.294, 9.686, 11.95], [9.2, 8.319, 5.736], [1.4, 8.183, 8.895], [8.0, 7.351, 5.13], [5.76, 0.818, 9.789], [5.835, 0.018, 8.377], [6.347, 7.658, 10.785], [1.862, 1.843, 8.636], [3.276, 1.653, 5.49], [4.369, 7.85, 8.868], [8.487, 1.908, 9.726], [3.539, 4.86, 8.895], [0.439, 3.304, 19.056], [2.45, 3.754, 15.696], [4.228, 0.612, 11.833], [1.02, 6.74, 9.53], [7.012, 6.582, 7.407], [8.862, 5.214, 10.222], [3.934, 6.487, 6.028], [2.965, 8.442, 9.437], [9.583, 1.3, 7.355], [5.411, 6.386, 5.334], [4.66, 1.943, 6.308], [0.157, 7.94, 5.086], [6.974, 6.236, 5.805], [9.907, 4.0, 10.064], [3.14, 1.87, 9.594], [8.247, 10.369, 13.08], [1.915, 0.639, 7.544], [9.534, 1.0, 5.752], [1.792, 3.168, 7.673], [2.84, 7.321, 5.169], [8.152, 7.243, 8.367], [7.395, 0.229, 7.97], [2.162, 9.77, 5.283], [4.149, 7.168, 7.47], [7.429, 4.682, 5.487], [3.195, 5.057, 6.253], [1.643, 8.293, 5.666], [1.425, 3.794, 14.418], [5.195, 6.832, 9.877], [9.048, 9.944, 5.484], [7.467, 2.858, 7.4], [6.701, 7.002, 12.158], [9.554, 6.206, 11.3], [5.646, 0.127, 11.29], [4.41, 3.12, 7.397], [1.981, 0.748, 5.898], [9.902, 2.447, 10.36], [0.561, 1.686, 9.561], [5.419, 9.003, 8.476], [10.326, 2.164, 11.89], [7.337, 3.072, 5.792], [9.196, 7.953, 7.338], [1.437, 8.235, 7.263], [0.237, 9.388, 11.301], [3.864, 10.258, 17.292], [1.352, 10.451, 11.784], [2.214, 0.56, 22.281], [0.462, 6.959, 22.705], [2.549, 9.561, 14.369], [2.218, 9.807, 20.697], [0.169, 1.718, 15.52], [5.715, 9.814, 20.693], [9.214, 0.562, 22.279], [5.715, 7.287, 20.894], [0.132, 2.026, 17.451], [5.714, 0.564, 22.278], [0.866, 6.824, 14.464], [5.945, 4.883, 14.247], [5.714, 2.037, 20.888], [7.313, 2.165, 17.505], [7.466, 8.401, 21.177], [7.465, 4.519, 22.65], [5.714, 5.814, 22.282], [0.466, 3.147, 21.179], [3.966, 4.518, 22.654], [7.388, 5.909, 18.662], [5.597, 6.794, 13.912], [9.323, 9.567, 18.491], [4.411, 7.032, 15.663], [5.348, 4.847, 16.72], [0.566, 5.736, 18.32], [2.002, 2.968, 17.037], [0.465, 4.517, 22.65], [9.215, 7.282, 20.884], [0.806, 0.325, 18.181], [7.468, 6.961, 22.704], [7.321, 3.406, 19.022], [7.466, 3.151, 21.176], [2.215, 7.28, 20.891], [7.498, 8.875, 19.024], [3.964, 8.399, 21.181], [10.077, 2.684, 13.982], [7.465, 9.769, 22.652], [0.463, 9.766, 22.648], [9.026, 3.442, 17.068], [2.215, 2.03, 20.889], [2.262, 8.329, 16.825], [4.035, 8.638, 19.146], [3.963, 6.96, 22.709], [5.587, 5.04, 18.723], [9.216, 2.033, 20.889], [8.774, 1.214, 13.709], [6.688, 3.022, 15.811], [2.295, 4.558, 18.561], [3.964, 3.15, 21.179], [3.915, 8.974, 15.772], [5.452, 9.012, 11.058], [2.277, 9.468, 18.468], [2.214, 5.81, 22.282], [5.714, 4.565, 20.695], [3.964, 1.71, 22.705], [3.966, 9.768, 22.654], [5.674, 9.663, 18.488], [7.464, 1.711, 22.702], [9.212, 9.81, 20.694], [4.002, 3.542, 19.083], [7.739, 4.859, 15.529], [9.216, 4.559, 20.693], [0.465, 1.708, 22.708], [0.447, 8.469, 18.994], [9.15, 4.932, 18.521], [3.848, 6.031, 18.374], [9.214, 5.813, 22.276], [5.988, 1.024, 18.292], [0.466, 8.396, 21.176], [2.217, 4.559, 20.698], [9.078, 5.863, 16.639], [4.91, 8.816, 13.844], [5.343, 3.881, 15.425], [8.948, 8.712, 16.623], [2.39, 2.434, 12.097], [3.185, 8.952, 12.628], [4.614, 3.351, 11.317], [4.065, 5.916, 16.735], [0.517, 6.928, 16.286], [3.556, 1.956, 11.15], [3.873, 6.472, 12.788], [8.846, 0.899, 17.793], [1.271, 1.479, 11.828], [0.915, 7.968, 11.822], [5.401, 4.125, 9.692], [6.241, 9.108, 16.461], [2.583, 5.236, 16.397], [7.277, 7.025, 15.167], [3.081, 4.435, 12.853], [8.919, 4.211, 14.162]]}, "run_times": ["melt and quench of 2 cells with the learned potential PET-MAD, 64 runs (164 atoms): 2,115 to 5,025 s each on 4 vCPUs (AMD EPYC, Intel Xeon).", "r²SCAN relaxation, 128 runs (164 atoms): 393 to 2,494 s each on 16 vCPUs (AMD EPYC, Intel Xeon).", "HSE06 single point, 4 runs (164 atoms): 397 to 763 s each on 16 vCPUs (AMD EPYC)."]}